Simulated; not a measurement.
{"formula": "IrCu2Zn2", "space_group": "C2/c", "property": "Bader charges", "method": {"name": "r²SCAN, with Bader's analysis of the density", "program": "our DFT code", "known_error": "In our tests on over 100 crystals, our DFT code's and VASP's mean charges of an element differed by 0.01 e in the median, and by about 0.3 e at most, in perchlorates, where our DFT code's match a calculation with all the electrons."}, "notes": ["A Bader charge is not an oxidation state: in a salt it's usually smaller, and in an alloy it also counts how the atoms share the space.", "Our own script averages the atoms' charges, and gives any maximum of the density on a bond between two like atoms of a non-metal or metalloid to those atoms.", "Electrons between the atoms, as in an electride, count as an atom's unless the density has a maximum there.", "The values leave out spin–orbit coupling."], "structure": {"cell": {"a": 8.804, "b": 4.664, "c": 6.773, "beta": 112.52}, "sites": [["Ir", "4e", 0, 0.1665, 0.25], ["Cu", "8f", 0.1001, 0.3399, 0.9495], ["Zn", "8f", 0.197, 0.1612, 0.6498]], "relaxed_in": "r²SCAN", "starting_structure": "a calculated one from the Alexandria database"}, "values": {"mean_charges_e": {"Ir": -0.91, "Cu": 0.07, "Zn": 0.38}, "mean_basin_volumes_Å3": {"Ir": 18.8, "Cu": 11.6, "Zn": 11.2}}, "ground_state": {"method": "r²SCAN", "program": "our DFT code", "energy_above_hull_meV_per_atom": 65, "magnetic_order": "none"}, "run_times": {"this_property": ["Our DFT code, r²SCAN single point with Bader charges (10 atoms, 720 k-points): 22 s on 16 vCPUs (AMD EPYC)."]}}